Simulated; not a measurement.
{"film": "Al3Ti", "face": "Al₃Ti(110)", "precursor": "TiI4", "co_reactants": ["AlH(CH3)2"], "about": "A calculated cycle of thermal atomic layer deposition (ALD), in growth on one face of the film itself, so it says nothing of nucleation on another material. Its values are calculated, and use a measurement only where they say so. The precursor and the process may never have been tried, and volatility wasn't calculated. * marks an adsorbed species, (g) a gas and (s) a solid. Formulas show which atoms are joined, and no multiple bonds.", "caveat": "In rev-vdW-DF2's tests of this slab with Cl, CO and an adatom, a finer k-mesh than the energies' moved an energy of adsorption by up to 0.03 eV (1.9%), a wider cell (where the site was the same) by 0.007 eV (0.5%), and more held layers by 0.07 eV (4.5%), where the percentages are of those energies' mean size.", "series": ["Thermal ALD on Al₃Ti(110) with AlH(CH3)2, in which the metal's precursor changes", "Thermal ALD on Al₃Ti(110) from TiI4, in which the co-reactant changes", "Thermal ALD from TiI4 and AlH(CH3)2, in which the film or its face changes"], "conditions": "TiI4 at 10 Pa for 2 s, then AlH(CH3)2 at 100 Pa for 10 s, each followed by 5 s in vacuum. Single AlH(CH3)2 units are in equilibrium with larger molecules, which are taken to land as such units with no barrier.", "method": {"slab": "The slab was cut from the crystal at rev-vdW-DF2's lattice (a = 3.833, c = 8.610 Å), and is 8.1 Å thick, with its lowest 57% of atoms held and Al outermost. In rev-vdW-DF2 it had the lowest surface energy of 23 endings of 9 low-index faces that aren't polar, each in its smallest cell, at chemical potentials midway between those of the film's equilibria with its two neighbouring solids.", "dft": "Plane-wave PAW DFT in our DFT code. Each adsorbed fragment and each step was calculated alone on a slab about 11 to 14 Å wide. Learned potentials proposed poses and paths, and rev-vdW-DF2 gave the structures and the adsorbates' harmonic vibrations. r²SCAN+rVV10, optB88-vdW and RPBE are single points on those. optB88-vdW is close kin to rev-vdW-DF2, so their agreement shows little. RPBE has no dispersion, and can leave a molecule unbound on those structures, which acts as a false barrier to its landing, so its kinetics means little for bulky precursors.", "network": "The steps were listed by rule: the loss of each ligand, the scissions of small fragments, chosen transfers of H and of ligands, and the ways to volatile products. A step outside that list may be faster. A metal complex or silane that any of our cycles doses is taken only in the pose in which it lands, even where a step makes it on the face. Some have a form that is lower by 0.2 to about 2 eV, so such a step can be far too slow. No step here joins C* to C2*, which can matter. The co-reactant by itself runs on all this cycle's steps, which depend on the precursor's ligands, so its own deposit, and whether growth counts as self-limited, can differ greatly between cycles on one face.", "rates": "Harmonic transition-state theory, on the adsorbates' own modes less a saddle's lowest, with those under 50 cm⁻¹ raised to that, and ideal gases with their full entropy. There's no tunnelling, and equivalent paths count once. Diffusion and a molecule's landing in its adsorbed state are assumed to have no barrier. An atom joins or leaves a solid, with no barrier, as a bare adatom. On a flat face a lone one usually lies well above the solid, so the last ligand may leave more easily at a real step or island. A metal atom can also do so with one of the face's O, as at a kink, and in a further run with one halogen. Either can give etching, which may or may not be real. Where DFT's layers of a compound film's own elements, or of Al or Zn, gather into islands, atoms also pass straight between those and the solids, which can speed etching as well as growth, though a step's values are a lone adatom's. Other atoms first have to leave theirs.", "simulation": "Our own mean-field rate equations, with 15 sites a nm² and nothing fitted to measurements, ran from the clean face for up to 100 cycles. Residues can go on building up for thousands, so even a growth that isn't marked as still changing may later fall, or stop. By-products never return, one with a metal, Si or B but no C or H leaves no faster than its vapour pressure in that functional allows (where it isn't also a reactant, and the calculated solids and 100 Pa of O2 can make it up; RPBE's is often many powers of ten above the others', and can give false etching), and the face keeps its structure. In a cycle, residues stay on top and block the face, and a solid that their chemical potentials favour is only noted. The precursor was also run by itself, on the steps that all its cycles on this face share, and once more with its metal's carbides, nitrides, oxides and phosphides free to grow and one atomic layer of the film within reach. Any carbon of its own can also become graphite, with no barrier, in a third such run, and in no other. In those three its own O, and its N except on a nitride, are crowded as its other fragments are. No other solid has a surface of its own, so the model can miss the growth of an oxide that ends a real window. The cycles ended sooner only where they repeated exactly, or were very slow to integrate. Any others are marked as still changing if their deposit varied by over 5% plus 0.005 atoms a nm² in the last 30, unless they swing. A swing's mean can depend on the time steps. The metal and each calculated compound of the film's two elements can grow, with no barrier to nucleation or to mixing, though a bare metal atom reaches a compound only through its pure solid, and one atomic layer of the earlier film can react in each cycle, or in the whole of a reactant's run by itself. Many windows rest on that depth. Bare foreign adatoms that are under 1e-20 a site name no solid, unless the face also holds islands of them, or bare carbon chains. A gas whose solids weren't calculated is assumed to have another halide's vapour pressure: TiI3 takes TiBr3's. In rev-vdW-DF2 at 300 °C, 37 pairs of one metal's like chlorides, bromides and iodides, of which at least one was under 100 Pa, differed by a mean 0.8 powers of ten (6% of the free energy of vaporisation), and Mo's and Rh's fluorides by up to 4.", "crowding": "A fragment's binding weakens as in DFT's layers of it, or of one with the same two or more atoms other than H, and steeply beyond the densest, which a small cell can make too sharp for a large ligand. Any other, and NH3, is raised by the layer's spreading pressure times its van der Waals footprint, and if it's volatile by at most its binding. Any attraction in DFT's layers is left out, unless single atoms gather into islands. A gas with a calculated vapour pressure counts as volatile above 1e-4 Pa, a sharp switch that can itself start or stop the growth. Only this cycle's own layers lend their curves, so another cycle on this face may crowd the same fragment differently. A molecule that may lie on top of the layer takes almost no room, so one that evaporates slowly can pile up past a layer. A metal complex's saddle is raised as its reactants are, and any other by the mean of its two sides. There are no hydrogen bonds between unlike species, so NH3 and H2O are hindered too much. In 5678 of our rev-vdW-DF2 calculations of a fragment or a saddle in a layer of another, made after this rule was chosen, the mean rise was 0.52 eV, and 0.80 eV by this rule, whose mean error was 0.50 eV (77% of the rises' mean size). 40% of those layers were of O, CO, Cl or F, and 75% on pure metals. A full layer can jam, since a step's products need their whole size in it, which can give a false lack of growth. Growth can be very sensitive to those sizes: making one residue 7% smaller cut one cycle's a hundredfold, and giving fragments that differ only in H their own sizes, in place of one, moved some onsets by over 200 K, in several functionals alike. The model also assumes that H crowds only H, that bare metal atoms crowd only each other, that a co-reactant's own O, N, halogen, Si, B, Al or Zn species crowd only each other (but for O beside a halide or oxide precursor), and that all the rest crowd each other. In DFT's layers those groups do crowd each other. The assumption stands in for a real layer's defects and for reactions on top of it, so the groups' amounts can add up to more than a real face holds. One further run has a single group."}, "checks_against_measurements": ["This model missed our pass mark against published processes (70% of each outcome right, and temperatures within 50 K, better than guessing their median and 75% in order). So did an earlier version, whose cases guided its changes. It ran at its own doses, on flat faces, and is fitted to no case, but wasn't built blind to any. Growth counted, self-limited or not, at any temperature that the paper tried, unless one foreign solid stayed favoured. The figures are rev-vdW-DF2's. Its new cases are too few for a pass. Of 6 processes that grew the metal, it grew it in 3, but all of those are just old cases with one more dose. In 6 that grew an oxide or a nitride, it grew no metal, but nothing else either. For 7 precursors, its temperatures of decomposition were a mean 219 K from the published ones (42% of the absolute temperature; +162 K with its sign), or 120 K (23%; +40 K) if their carbon can become graphite, against 85 K for guessing their median. Many of the published ones are only upper bounds, and one is disputed. On the old cases, which are no test of the changes, it grew the metal in 19 of the 24 that did (RPBE in 4, and rev-vdW-DF2 in 2 if every adsorbate crowds every other), and wrongly in 3 of the 11 that didn't. It was off by 78 K (16%; +58 K) in 18 lowest reported temperatures of growth, against 47 K for guessing, and by 267 K (50%; +255 K) in 8 of decomposition, or 126 K (24%; +37 K) with graphite, against 86 K. Temperatures outside 50 to 650 °C count as those ends, and without graphite 9 of the 15 precursors didn't decompose below 650 °C. Most of the processes that grew the metal burn the ligands of Ru, Rh or Ir, and none confirms the model's growth from a chloride, or of a silicide or an aluminide.", "Against the tabulated enthalpies of 26 whole reactions of 12 precursors (halides, carbonyls and RuO₄), for each molecule of precursor, the mean absolute error was 1.57 eV (47% of the mean size) in rev-vdW-DF2, 1.59 (47%) in r²SCAN+rVV10, 1.94 (57%) in optB88-vdW and 1.76 (52%) in RPBE. Every one was too far uphill in every method, so the methods' spread doesn't show this error. VASP repeated three of them in all but RPBE, and was a further 0.05 to 0.36 eV uphill (2% to 13% of the error). In rev-vdW-DF2, 93 differences between them of over 0.3 eV (5.1 on average) were 15% off, and 95% had the right sign. So rev-vdW-DF2 missed our pass mark (0.5 eV and 15%). For 3 that burn two precursors' ligands, the mean absolute error was 5.53 eV (8.9% of the mean size) in rev-vdW-DF2, 4.46 (7.1%) in r²SCAN+rVV10, 5.67 (9.1%) in optB88-vdW and 4.88 (7.8%) in RPBE. So rev-vdW-DF2 missed our pass mark (the same).", "Against 15 barriers of small molecules on Ru, Rh, Ir and NiAl, derived from measurements (three are those of functionals that match molecular beams, one of them RPBE), the mean absolute error was 0.41 eV (46% of the mean size) in rev-vdW-DF2, 0.50 (55%) in r²SCAN+rVV10, 0.35 (39%) in optB88-vdW and 0.16 (18%) in RPBE. On average rev-vdW-DF2 put the 7 from the gas 0.56 eV (77%) too low, the 5 splittings on the surface 0.29 eV (31%) too low and the 3 recombinations 0.28 eV (22%) too high. In rev-vdW-DF2, 29 differences between them of over 0.2 eV (0.87 on average) were 58% off, and 86% had the right sign. So rev-vdW-DF2 missed our pass mark (0.2 eV and 25%, with differences under 50% off and 85% right in sign). RPBE met it. Trends between faces are barely tested. No measured case had a halogen, a precursor or a large ligand, or was on Mo or a silicide.", "Against 9 binding energies of H, O and small molecules on Ru, Rh and Ir, derived from measurements, the mean absolute error was 0.33 eV (29% of the mean size) in rev-vdW-DF2, 0.49 (43%) in r²SCAN+rVV10, 0.33 (29%) in optB88-vdW and 0.29 (25%) in RPBE. In rev-vdW-DF2, all of them were too strong. RPBE's error is mostly that of NH₃ and two alkanes, which it binds too weakly or not at all. In rev-vdW-DF2, 7 differences between them of over 0.2 eV (0.61 on average) were 25% off, and 100% had the right sign. So rev-vdW-DF2 missed our pass mark (0.2 eV and 25%, with differences under 50% off and 85% right in sign). Trends between faces are barely tested. No measured case had a halogen, a precursor or a large ligand, or was on Mo or a compound."], "this_network": {"fragments": 49, "steps": {"with a saddle": 71, "with no saddle on their lowest proposed path": 5, "with an estimated top": 4, "dropped, since a fragment of theirs falls apart by itself": 1}, "layers": 10}, "how_steps_are_given": "Each functional's list is the reaction energy and the barrier (electronic, in eV), and log10 of the rate constant per second at 200, 300 and 400 °C. All are for the bare face, and count from reactants that lie apart, so crowding changes them. A rate is the constant times each reactant's coverage, and a landing's is for one site at its dose's pressure. The bonds and the prefactor are rev-vdW-DF2's, and the prefactor goes with the electronic barrier at 300 °C. The lists of fastest steps rank only scissions, chosen transfers and desorption, and not additions or most other reverse steps, which may be faster.", "cycle": {"simulation": "rev-vdW-DF2's at 50 °C", "outcome": "growth, with solid TiC favoured; the co-reactant by itself, from the clean face, goes on depositing its own metal", "its last cycle's balance for each Ti atom, to two figures, without traces but with side reactions, which an endless supply of gas can make huge": "4.1 [AlH(CH3)2]2(g) + 0.057 [AlH(CH3)2]3(g) + 2.2 AlH(CH3)2(g) + TiI4(g) → 0.18 Al3Ti(s) + 0.82 TiAl2(s) + 4.4 Al(CH3)3(g) + 4 Al(CH3)2I(g) + 5.3 H2(g)", "route": "One closed route along that cycle's net flows, for one unit of TiAl2. Others run beside it, so its net reaction needn't be the balance.", "net": {"reaction": "5 [AlH(CH3)2]2(g) + TiI4(g) → TiAl2(s) + 4 Al(CH3)3(g) + 4 Al(CH3)2I(g) + 5 H2(g)", "electronic energy, and free energy at 200, 300 and 400 °C with each gas at 1 bar, in eV": {"rev-vdW-DF2": [2.11, -3.09, -4.09, -5.1], "r²SCAN+rVV10": [2.52, -2.68, -3.68, -4.68], "optB88-vdW": [2.73, -2.48, -3.48, -4.48], "RPBE": [1.55, -3.65, -4.65, -5.66]}, "agreement": "The functionals agree on the sign at 300 °C, where they differ by up to 1.17 eV, or 29% of its mean size.", "by_other_methods": {"about": "Enthalpy at 298 K, partly from measurement. The gases and the solid's free atoms are in each method, in Gaussians, with rev-vdW-DF2's vibrations. The atoms condense by their elements' measured enthalpies of sublimation (CRC Handbook, 2000), and a compound forms from its elements in rev-vdW-DF2. It has no spin–orbit coupling, whose lowering of a heavy atom would put deposition further downhill. No rate or simulation uses it. Against the tabulated enthalpies of 12 reductions of gaseous halides and oxides by H₂, the mean absolute error was 0.46 eV (20% of the mean size) in ωB97M-V, 0.55 (23%) in ωB97M(2) and 0.35 (15%) in CCSD(T). So ωB97M-V missed our pass mark (0.5 eV and 15%). On the 26 reactions by which the slabs' methods were checked, the mean absolute error was 0.72 eV (21% of the mean size) in ωB97M-V, 0.85 (25%) in ωB97M(2) and 0.32 (9.4%) in CCSD(T). On the 3 that burn ligands, the mean absolute error was 1.68 eV (2.7% of the mean size) in ωB97M-V, 1.68 (2.7%) in ωB97M(2) and 0.32 (2.1%) in CCSD(T) (on the 1 that gave a value). No scored case had Rh or Ir.", "enthalpy_at_25_°C_eV": {"CCSD(T)": 1.44, "ωB97M-V": 0.51, "ωB97M(2)": 1.58}}}, "doses": [{"dose": "TiI4", "sum": "TiI4(g) + 6 Al(CH3)* → TiAl2(s) + 2 Al(CH3)2I(g) + 2 Al(CH3)I*", "steps": [{"step": "TiI4(g) → TiI4*", "rev-vdW-DF2": [-2.44, 0.0, 3.5, 3.5, 3.5], "r²SCAN+rVV10": [-2.67, 0.0, 3.5, 3.5, 3.5], "optB88-vdW": [-2.42, 0.0, 3.5, 3.5, 3.5], "RPBE": [-1.05, 0.0, 3.5, 3.5, 3.5]}, {"step": "TiI4* → TiI3* + I*", "rev-vdW-DF2": [-0.1, 0.09, 11.6, 11.8, 11.9], "r²SCAN+rVV10": [-0.06, 0.04, 12.2, 12.2, 12.3], "optB88-vdW": [-0.08, 0.08, 11.7, 11.9, 12.0], "RPBE": [-0.22, 0.05, 12.1, 12.1, 12.2], "bonds_at_the_saddle": "Ti–I 3.66 Å", "log10_prefactor": 12.6}, {"step": "TiI3* → TiI2* + I*", "rev-vdW-DF2": [0.16, 0.33, 8.6, 9.2, 9.7], "r²SCAN+rVV10": [0.1, 0.3, 8.9, 9.5, 9.9], "optB88-vdW": [0.13, 0.27, 9.2, 9.7, 10.1], "RPBE": [0.01, 0.21, 9.9, 10.3, 10.6], "bonds_at_the_saddle": "Ti–I 4.68 Å", "log10_prefactor": 12.2}, {"step": "TiI2* → TiI* + I*", "rev-vdW-DF2": [0.56, 0.68, 5.0, 6.2, 7.1], "r²SCAN+rVV10": [0.5, 0.68, 4.9, 6.2, 7.1], "optB88-vdW": [0.55, 0.65, 5.3, 6.5, 7.3], "RPBE": [0.33, 0.6, 5.9, 7.0, 7.8], "bonds_at_the_saddle": "Ti–I 4.71 Å", "log10_prefactor": 12.2}, {"step": "TiI* → Ti* + I*", "rev-vdW-DF2": [0.76, 0.85, 3.4, 4.9, 6.0], "r²SCAN+rVV10": [0.86, 0.98, 2.0, 3.8, 5.0], "optB88-vdW": [0.76, 0.83, 3.5, 5.1, 6.1], "RPBE": [0.89, 0.95, 2.2, 4.0, 5.2], "bonds_at_the_saddle": "Ti–I 4.96 Å", "log10_prefactor": 12.4}, {"step": "Ti* → Ti(s)", "reaction_energy_eV": {"rev-vdW-DF2": -0.8, "r²SCAN+rVV10": -0.58, "optB88-vdW": -0.79, "RPBE": -0.67}}, {"step": "Al(CH3)* + I* → Al(CH3)I*", "times": "6", "rev-vdW-DF2": [-0.11, 0.0, 12.4, 12.3, 12.2], "r²SCAN+rVV10": [-0.1, 0.0, 12.2, 12.1, 12.0], "optB88-vdW": [-0.12, 0.0, 12.4, 12.3, 12.2], "RPBE": [-0.04, 0.0, 11.7, 11.7, 11.6], "bonds_at_the_saddle": "Al–I 3.19 Å", "log10_prefactor": 12.3}, {"step": "Al(CH3)I* → AlI* + CH3*", "times": "2", "rev-vdW-DF2": [0.51, 0.51, 7.6, 8.4, 9.0], "r²SCAN+rVV10": [0.56, 0.56, 7.4, 8.3, 8.9], "optB88-vdW": [0.49, 0.49, 7.5, 8.4, 8.9], "RPBE": [0.39, 0.47, 7.5, 8.3, 8.9], "bonds_at_the_saddle": "Al–C 2.57 Å", "log10_prefactor": 12.9}, {"step": "Al(CH3)I* + CH3* → Al(CH3)2I*", "times": "2", "note": "Its lowest proposed path had no saddle. Any further barrier is the height of a pose on that path over the lowest one.", "rev-vdW-DF2": [0.12, 0.12, 10.8, 11.1, 11.3], "r²SCAN+rVV10": [0.13, 0.13, 10.7, 11.0, 11.3], "optB88-vdW": [0.13, 0.13, 10.8, 11.1, 11.3], "RPBE": [0.27, 0.27, 9.2, 9.8, 10.2], "log10_prefactor": 12.2}, {"step": "Al(CH3)2I* → Al(CH3)2I(g)", "times": "2", "rev-vdW-DF2": [1.32, 1.32, 4.3, 6.6, 8.2], "r²SCAN+rVV10": [1.37, 1.37, 3.8, 6.2, 7.8], "optB88-vdW": [1.3, 1.3, 4.6, 6.8, 8.4], "RPBE": [0.38, 0.38, 13.0, 13.1, 13.1], "log10_prefactor": 18.2}, {"step": "AlI* → Al* + I*", "times": "2", "rev-vdW-DF2": [0.14, 0.52, 7.0, 7.9, 8.6], "r²SCAN+rVV10": [0.19, 0.62, 5.8, 7.0, 7.8], "optB88-vdW": [0.15, 0.52, 6.9, 7.9, 8.5], "RPBE": [0.2, 0.57, 6.4, 7.5, 8.2], "bonds_at_the_saddle": "Al–I 3.02 Å", "log10_prefactor": 12.5}, {"step": "1/3 Ti(s) + Al* → 1/3 Al3Ti(s)", "times": "3", "reaction_energy_eV": {"rev-vdW-DF2": -0.56, "r²SCAN+rVV10": -0.66, "optB88-vdW": -0.54, "RPBE": -0.55}}, {"step": "Al3Ti(s) → TiAl2(s) + Al*", "reaction_energy_eV": {"rev-vdW-DF2": 0.32, "r²SCAN+rVV10": 0.39, "optB88-vdW": 0.29, "RPBE": 0.32}}]}, {"dose": "AlH(CH3)2", "sum": "5 [AlH(CH3)2]2(g) + 2 Al(CH3)I* → 4 Al(CH3)3(g) + 2 Al(CH3)2I(g) + 6 Al(CH3)* + 5 H2(g)", "steps": [{"step": "[AlH(CH3)2]2(g) → 2 AlH(CH3)2*", "times": "5", "rev-vdW-DF2": [-1.42, 0.0, 4.8, 4.4, 2.9], "r²SCAN+rVV10": [-1.67, 0.0, 4.9, 4.8, 4.2], "optB88-vdW": [-1.29, 0.0, 4.8, 4.5, 3.1], "RPBE": [-0.26, 0.0, 2.2, 0.4, -1.4]}, {"step": "AlH(CH3)2* → Al(CH3)2* + H*", "times": "4", "rev-vdW-DF2": [0.01, 0.39, 10.0, 10.6, 11.1], "r²SCAN+rVV10": [0.07, 0.47, 9.0, 9.8, 10.4], "optB88-vdW": [0.02, 0.39, 10.0, 10.6, 11.1], "RPBE": [0.05, 0.39, 10.0, 10.6, 11.1], "bonds_at_the_saddle": "Al–H 2.33 Å", "log10_prefactor": 14.0}, {"step": "AlH(CH3)2* → AlH(CH3)* + CH3*", "times": "6", "note": "Its lowest proposed path had no saddle. Any further barrier is the height of a pose on that path over the lowest one.", "rev-vdW-DF2": [0.04, 0.04, 12.8, 12.9, 13.0], "r²SCAN+rVV10": [0.12, 0.12, 12.8, 12.9, 13.0], "optB88-vdW": [0.02, 0.02, 12.8, 12.9, 13.0], "RPBE": [-0.09, 0.0, 12.8, 12.9, 13.0], "log10_prefactor": 13.3}, {"step": "Al(CH3)2* + CH3* → Al(CH3)3*", "times": "4", "note": "Its lowest proposed path had no saddle. Any further barrier is the height of a pose on that path over the lowest one. In DFT further bonds parted beyond its top.", "rev-vdW-DF2": [0.08, 0.08, 10.3, 10.6, 10.8], "r²SCAN+rVV10": [-0.03, 0.02, 11.2, 11.3, 11.3], "optB88-vdW": [0.13, 0.13, 9.8, 10.1, 10.4], "RPBE": [0.25, 0.25, 8.6, 9.1, 9.5], "log10_prefactor": 11.3}, {"step": "Al(CH3)3* → Al(CH3)3(g)", "times": "4", "rev-vdW-DF2": [0.94, 0.94, 8.8, 10.4, 11.5], "r²SCAN+rVV10": [1.12, 1.12, 6.9, 8.8, 10.1], "optB88-vdW": [0.89, 0.89, 9.4, 10.8, 11.9], "RPBE": [0.05, 0.05, 13.0, 13.1, 13.1], "log10_prefactor": 18.7}, {"step": "Al(CH3)I* + CH3* → Al(CH3)2I*", "times": "2", "values": "as above"}, {"step": "Al(CH3)2I* → Al(CH3)2I(g)", "times": "2", "values": "as above"}, {"step": "AlH(CH3)* → Al(CH3)* + H*", "times": "6", "rev-vdW-DF2": [0.03, 0.29, 10.8, 11.3, 11.6], "r²SCAN+rVV10": [0.04, 0.33, 10.4, 11.0, 11.4], "optB88-vdW": [0.08, 0.35, 10.2, 10.8, 11.2], "RPBE": [0.1, 0.38, 9.9, 10.5, 11.0], "bonds_at_the_saddle": "Al–H 2.33 Å", "log10_prefactor": 13.8}, {"step": "2 H* → H2*", "times": "5", "note": "Its top is the highest of several saddles.", "rev-vdW-DF2": [0.25, 0.7, 6.2, 7.6, 8.6], "r²SCAN+rVV10": [0.32, 0.78, 5.4, 7.0, 8.1], "optB88-vdW": [0.21, 0.68, 6.4, 7.8, 8.8], "RPBE": [-0.02, 0.54, 7.9, 9.1, 9.9], "bonds_at_the_saddle": "H–H 0.78 Å", "log10_prefactor": 13.8}, {"step": "H2* → H2(g)", "times": "5", "rev-vdW-DF2": [0.05, 0.05, 11.3, 11.2, 11.1], "r²SCAN+rVV10": [0.05, 0.05, 11.3, 11.2, 11.2], "optB88-vdW": [0.06, 0.06, 11.1, 11.1, 11.0], "RPBE": [-0.01, 0.0, 11.9, 11.8, 11.6], "log10_prefactor": 11.7}]}]}, "competing_reactions": {"fastest_steps_of_each_reactant_and_ligand": {"TiI4*": [{"step": "AlH(CH3)2* + TiI4* → AlH(CH3)2I* + TiI3*", "rev-vdW-DF2": [-0.12, 0.11, 11.7, 11.9, 12.1], "r²SCAN+rVV10": [0.01, 0.15, 11.3, 11.6, 11.8], "optB88-vdW": [-0.12, 0.08, 12.1, 12.3, 12.4], "RPBE": [-0.05, 0.31, 9.6, 10.2, 10.6], "bonds_at_the_saddle": "Ti–I 3.84 Å, Al–I 3.15 Å", "log10_prefactor": 12.9}, {"step": "TiI4* → TiI3* + I*", "values": "as above"}, {"step": "TiI4* + Al* → TiI3* + AlI*", "rev-vdW-DF2": [-0.24, 0.29, 9.8, 10.3, 10.7], "r²SCAN+rVV10": [-0.25, 0.36, 9.0, 9.7, 10.2], "optB88-vdW": [-0.23, 0.28, 9.9, 10.4, 10.8], "RPBE": [-0.42, 0.29, 9.7, 10.3, 10.7], "bonds_at_the_saddle": "Ti–I 4.49 Å, I–Al 3.20 Å", "log10_prefactor": 12.9}, {"step": "TiI4* → TiI4(g)", "rev-vdW-DF2": [2.44, 2.44, -7.6, -3.3, -0.3], "r²SCAN+rVV10": [2.67, 2.67, -10.1, -5.3, -2.0], "optB88-vdW": [2.42, 2.42, -7.4, -3.1, -0.1], "RPBE": [1.05, 1.05, 7.1, 8.9, 10.1], "log10_prefactor": 18.1}], "AlH(CH3)2*": [{"step": "AlH(CH3)2* → AlH(CH3)* + CH3*", "values": "as above"}, {"step": "AlH(CH3)2* + TiI4* → AlH(CH3)2I* + TiI3*", "values": "as above"}, {"step": "AlH(CH3)2* → Al(CH3)2* + H*", "values": "as above"}, {"step": "AlH(CH3)2* → AlH(CH3)2(g)", "rev-vdW-DF2": [1.48, 1.48, 2.8, 5.4, 7.2], "r²SCAN+rVV10": [1.7, 1.7, 0.5, 3.4, 5.5], "optB88-vdW": [1.43, 1.43, 3.4, 5.8, 7.6], "RPBE": [0.81, 0.81, 10.0, 11.3, 12.2], "log10_prefactor": 18.4}], "CH3*": [{"step": "CH3* → CH2* + H*", "rev-vdW-DF2": [0.15, 0.98, 3.3, 4.8, 5.8], "r²SCAN+rVV10": [0.12, 0.95, 3.6, 5.0, 6.0], "optB88-vdW": [0.17, 1.08, 2.2, 3.9, 5.1], "RPBE": [0.5, 1.29, 0.0, 2.0, 3.5], "bonds_at_the_saddle": "C–H 1.68 Å", "log10_prefactor": 13.3}, {"step": "CH3* → CH3(g)", "rev-vdW-DF2": [1.94, 1.94, -4.3, -0.9, 1.4], "r²SCAN+rVV10": [1.76, 1.76, -2.4, 0.7, 2.8], "optB88-vdW": [1.95, 1.95, -4.4, -1.0, 1.3], "RPBE": [1.61, 1.61, -0.8, 2.0, 3.9], "log10_prefactor": 16.1}]}, "the_precursor_alone": {"about": "One dose and purge of the precursor on the clean face at 400 °C, in rev-vdW-DF2's simulation.", "gases_given_off_less_taken_up_per_nm2": {"TiI3(g)": 46, "TiI4(g)": -43, "AlI3(g)": 10, "AlI(g)": 0.3}, "left_on_each_nm2": {"I*": 1.8, "TiI3*": 0.4, "AlI2*": 0.39, "TiI2*": 0.23}, "one_of_its_routes": "1/12 Al3Ti(s) + TiI4(g) → 1/4 AlI3(g) + 13/12 TiI3(g)", "steps": [{"step": "TiI4(g) → TiI4*", "values": "as above"}, {"step": "TiI4* → TiI3* + I*", "values": "as above"}, {"step": "TiI3* → TiI3(g)", "times": "13/12", "rev-vdW-DF2": [3.04, 3.04, -13.8, -8.3, -4.5], "r²SCAN+rVV10": [3.02, 3.02, -13.5, -8.1, -4.3], "optB88-vdW": [2.97, 2.97, -13.0, -7.7, -3.9], "RPBE": [1.77, 1.77, -0.2, 2.9, 5.0], "log10_prefactor": 18.5}, {"step": "1/3 Al3Ti(s) → 1/3 Ti(s) + Al*", "times": "1/4", "reaction_energy_eV": {"rev-vdW-DF2": 0.56, "r²SCAN+rVV10": 0.66, "optB88-vdW": 0.54, "RPBE": 0.55}}, {"step": "Ti(s) → Ti*", "times": "1/12", "reaction_energy_eV": {"rev-vdW-DF2": 0.8, "r²SCAN+rVV10": 0.58, "optB88-vdW": 0.79, "RPBE": 0.67}}, {"step": "Al* + I* → AlI*", "times": "1/4", "rev-vdW-DF2": [-0.14, 0.38, 8.3, 9.0, 9.5], "r²SCAN+rVV10": [-0.19, 0.43, 7.7, 8.5, 9.1], "optB88-vdW": [-0.15, 0.38, 8.3, 9.0, 9.5], "RPBE": [-0.2, 0.37, 8.4, 9.0, 9.5], "bonds_at_the_saddle": "Al–I 3.02 Å", "log10_prefactor": 12.3}, {"step": "AlI* + I* → AlI2*", "times": "1/4", "rev-vdW-DF2": [-0.3, 0.0, 12.8, 12.7, 12.6], "r²SCAN+rVV10": [-0.29, 0.0, 12.5, 12.5, 12.5], "optB88-vdW": [-0.29, 0.0, 12.7, 12.6, 12.6], "RPBE": [-0.2, 0.04, 11.9, 11.9, 12.0], "bonds_at_the_saddle": "Al–I 3.38 Å", "log10_prefactor": 12.7}, {"step": "AlI2* + I* → AlI3*", "times": "1/4", "rev-vdW-DF2": [0.03, 0.03, 11.8, 11.9, 12.0], "r²SCAN+rVV10": [0.06, 0.07, 11.5, 11.6, 11.7], "optB88-vdW": [0.04, 0.05, 11.7, 11.8, 11.9], "RPBE": [0.14, 0.15, 10.6, 10.9, 11.1], "bonds_at_the_saddle": "Al–I 3.01 Å", "log10_prefactor": 12.2}, {"step": "AlI3* → AlI3(g)", "times": "1/4", "rev-vdW-DF2": [2.43, 2.43, -8.1, -3.8, -0.8], "r²SCAN+rVV10": [2.47, 2.47, -8.6, -4.2, -1.1], "optB88-vdW": [2.38, 2.38, -7.5, -3.3, -0.4], "RPBE": [1.36, 1.36, 3.3, 5.7, 7.3], "log10_prefactor": 17.6}, {"step": "Ti* + I* → TiI*", "times": "1/12", "rev-vdW-DF2": [-0.76, 0.09, 11.2, 11.4, 11.5], "r²SCAN+rVV10": [-0.86, 0.12, 10.9, 11.1, 11.3], "optB88-vdW": [-0.76, 0.07, 11.5, 11.6, 11.7], "RPBE": [-0.89, 0.06, 11.5, 11.6, 11.7], "bonds_at_the_saddle": "Ti–I 4.96 Å", "log10_prefactor": 12.2}, {"step": "TiI* + I* → TiI2*", "times": "1/12", "rev-vdW-DF2": [-0.56, 0.12, 11.0, 11.2, 11.4], "r²SCAN+rVV10": [-0.5, 0.18, 10.3, 10.7, 10.9], "optB88-vdW": [-0.55, 0.1, 11.3, 11.4, 11.6], "RPBE": [-0.33, 0.27, 9.5, 10.0, 10.3], "bonds_at_the_saddle": "Ti–I 4.71 Å", "log10_prefactor": 12.3}, {"step": "TiI2* + I* → TiI3*", "times": "1/12", "rev-vdW-DF2": [-0.16, 0.17, 10.3, 10.6, 10.9], "r²SCAN+rVV10": [-0.1, 0.2, 10.0, 10.4, 10.6], "optB88-vdW": [-0.13, 0.14, 10.6, 10.9, 11.1], "RPBE": [-0.01, 0.21, 9.9, 10.3, 10.6], "bonds_at_the_saddle": "Ti–I 4.68 Å", "log10_prefactor": 12.1}]}, "by_thermodynamics": {"about": "Each reactant's most favourable overall reaction by itself or with the film, whatever its rate, among the calculated solids and this network's gases, by rev-vdW-DF2's free energy at 300 °C.", "TiI4": "none", "AlH(CH3)2": {"reaction": "2 Al3Ti(s) + AlH(CH3)2(g) → 2 TiC(s) + 7 Al(s) + 7/2 H2(g)", "electronic energy, and free energy at 200, 300 and 400 °C with each gas at 1 bar, in eV": {"rev-vdW-DF2": [-0.32, -1.97, -2.21, -2.44], "r²SCAN+rVV10": [-0.2, -1.85, -2.08, -2.32], "optB88-vdW": [-0.2, -1.85, -2.08, -2.32], "RPBE": [0.67, -0.97, -1.21, -1.44]}, "agreement": "The functionals agree on the sign at 300 °C, where they differ by up to 1.00 eV, or 53% of its mean size."}}, "decomposition_in_the_gas": {"method": "Single points in Gaussian bases in our DFT code, on PBE0-D3(BJ) structures, for the single steps that a search with the learned potential OrbMol-v2 found likeliest. Saddles have transition-state theory's rates, and bonds that break without one a ceiling, from rejoining at every collision. The rates are for 10 Pa of the vapour in 100 Pa of N2, and are forward ones alone, so less is lost where the products rejoin. Surfaces, chains and routes of several steps aren't counted, and can be far faster. Against 5 measured rates of silanes' and aluminium alkyls' eliminations at high pressure, the rates were off by a mean factor of 18.1 in ωB97M-V, 19.8 in PBE0-D3(BJ) and 86.0 in r²SCAN-D4. As free-energy barriers, in ωB97M-V, 8 differences between them of over 0.2 eV (0.68 on average) were 29% off, and 100% had the right sign. So ωB97M-V missed our pass mark (tenfold, with differences under 50% off and 85% right in sign). No transition metal's rate was checked, nor the slowing at low pressure. These rates aren't in the simulation.", "TiI4": {"fastest_at_400_°C": "TiI4 → TiI3 + I", "doubts": ["Some of these results are doubtful; see the notes after them."], "log10 of a ceiling on the calculated channels' forward rate per second at 200, 300 and 400 °C": {"ωB97M-V": [-5.8, -2.7, -0.6], "PBE0-D3(BJ)": [-9.5, -5.7, -3.1], "r²SCAN-D4": [-12.3, -7.9, -4.9], "ωB97M(2)": [-12.8, -8.3, -5.2], "CCSD(T)": [-11.4, -7.2, -4.3]}, "notes_on_the_results": {"doubts": ["ωB97M-V's energy of TiI4 → TiI3 + I is 59 kJ/mol below CCSD(T)'s 280 (both electronic), so the main value is unsure."]}}, "AlH(CH3)2": {"fastest_at_400_°C": "AlH(CH3)2 → AlH(CH3) + CH3", "log10 of a ceiling on the calculated channels' forward rate per second at 200, 300 and 400 °C": {"ωB97M-V": [-20.9, -14.0, -9.5], "PBE0-D3(BJ)": [-19.9, -12.5, -7.8], "r²SCAN-D4": [-18.8, -11.5, -6.9], "ωB97M(2)": [-21.1, -13.9, -9.3], "CCSD(T)": [-20.2, -13.2, -8.7]}, "notes_on_the_results": {"doubts": ["The splitting of Al2H2(CH3)4 or Al3H3(CH3)6 isn't counted as decomposition. In ωB97M-V, under 0.1% of the formula units in 10 Pa are single AlH(CH3)2 at 100 °C, and 99.9% at 400 °C. The total lacks their reactions with each other, and the oligomers' own channels."]}}}}, "simulated_growth": {"about": "Simulated every 25 °C. Growth is the metal's atoms a nm² in the last cycle, and counts from 0.15. It's unlimited, as in chemical vapour deposition, if it's over 30 or if a dose of the precursor by itself still deposits over a quarter as much after 200 to 1,900 s of it, on the shared steps, which lack any traps or routes that this cycle's add. That deposit may then still be changing, by tenfold or more. What one reactant deposits otherwise is named at about that share, and etching is a net loss of the metal. Such rates assume an endless supply of gas. Self-limited growth needn't be saturated, since the cycle may clear the residues that stop a reactant by itself. A window is where growth is self-limited, the metal's share of the deposit is within 9 at.% of the film's, the precursor doesn't go on depositing with its residues, and no foreign solid is named. One is named only if it's favoured at the end of every dose (in unlimited growth, of the precursor's), among the elements and the incomplete set of compounds, nearly all binary, that were calculated. The face also has to hold over one atom a nm² of each of its foreign elements, even if only in whole ligands, so a solid may be favoured within a window too. Of several, the one that gains most for each of its atoms is named, though another may be more stable. All four functionals put every checked deposition from a halide, a carbonyl or RuO4 too far uphill, by about half of its enthalpy's mean size, so a lack of growth, or etching, may be false even where they agree.", "doubt": "TiI3 (which is assumed to be as volatile as TiBr3) leaves as fast as its vapour pressure in the model allows at 200 to 275 °C in r²SCAN+rVV10; 200 to 225 °C in optB88-vdW. That rate is an upper bound, and the pressure can be several powers of ten off, so any etching, onset or end of growth there is unsure. In rev-vdW-DF2 at 200 to 400 °C a dose converts or removes nearly all of the main solid in the one layer within reach, so with a deeper reach it might go on. Near or below the simulated amounts of C*, DFT's layers rebuild the face or react, so their saturation is unsure, and a real face may go on reacting.", "rev-vdW-DF2": {"outcomes": {"50 °C": "growth, with solid TiC favoured; the co-reactant by itself, from the clean face, goes on depositing its own metal", "75 °C": "growth, off the film's composition; the co-reactant by itself, from the clean face, goes on depositing its own metal", "100 to 150 °C": "the cycles deposit an excess of the co-reactant's metal, off the film's composition; the co-reactant by itself, from the clean face, goes on depositing its own metal", "175 °C": "the cycles deposit an excess of the co-reactant's metal, off the film's composition, with solid C favoured; the co-reactant by itself, from the clean face, goes on depositing its own metal", "200 to 400 °C": "the cycles deposit an excess of the co-reactant's metal, off the film's composition, with solid C favoured; a dose converts or removes nearly all of the main solid within reach, so the amounts may depend on that assumed depth; the co-reactant by itself, from the clean face, goes on depositing its own metal", "425 to 525 °C": "the cycles deposit an excess of the co-reactant's metal, with solid C favoured; a dose converts or removes nearly all of the main solid within reach, so the amounts may depend on that assumed depth; the co-reactant by itself, from the clean face, goes on depositing its own metal", "550 °C": "the cycles deposit an excess of the co-reactant's metal, with solid C favoured; the co-reactant by itself, from the clean face, goes on depositing its own metal", "575 to 600 °C": "the cycles deposit an excess of the co-reactant's metal, with solid C favoured; a dose converts or removes nearly all of the main solid within reach, so the amounts may depend on that assumed depth; the co-reactant by itself, from the clean face, goes on depositing its own metal", "625 to 650 °C": "the cycles deposit an excess of the co-reactant's metal, with solid C favoured; the co-reactant by itself, from the clean face, goes on depositing its own metal"}, "°C": [100, 150, 200, 250, 300, 350, 400], "Ti in a cycle": [2.3, 3.9, 6.6, 7.8, 8.9, 7.4, 2.6], "Al in a cycle": [100, 1400, 14000, 100000, 490000, 1300000, 1800000], "Ti from the precursor alone": [0, 0, -0.011, -0.039, "etches all within reach", "etches all within reach", "etches all within reach"], "atoms from AlH(CH3)2 alone, in one dose after a long exposure of the clean face": [66, 1300, 14000, 100000, 490000, 1300000, 1800000]}, "r²SCAN+rVV10": {"outcomes": {"50 °C": "no growth of Al3Ti, with solid Al4C3 favoured", "75 °C": "self-limited growth, off the film's composition, with solid TiC favoured", "100 °C": "self-limited growth, off the film's composition", "125 to 150 °C": "growth; the co-reactant by itself, from the clean face, goes on depositing its own metal", "175 °C": "the cycles deposit an excess of the co-reactant's metal, off the film's composition; the co-reactant by itself, from the clean face, goes on depositing its own metal", "200 to 300 °C": "the cycles deposit an excess of the co-reactant's metal, off the film's composition, with solid C favoured; a dose converts or removes nearly all of the main solid within reach, so the amounts may depend on that assumed depth; the co-reactant by itself, from the clean face, goes on depositing its own metal", "325 to 600 °C": "the cycles deposit an excess of the co-reactant's metal, with solid C favoured; a dose converts or removes nearly all of the main solid within reach, so the amounts may depend on that assumed depth; the co-reactant by itself, from the clean face, goes on depositing its own metal", "625 to 650 °C": "the cycles deposit an excess of the co-reactant's metal, with solid C favoured; the co-reactant by itself, from the clean face, goes on depositing its own metal"}, "°C": [100, 150, 200, 250, 300, 350, 400], "Ti in a cycle": [2.0, 3.0, 6.5, 6.4, 0.6, 0, 0], "Al in a cycle": [13, 13, 310, 3100, 21000, 110000, 440000], "Ti from the precursor alone": [0, -0.013, -0.022, "etches all within reach", "etches all within reach", "etches all within reach", "etches all within reach"], "atoms from AlH(CH3)2 alone, in one dose after a long exposure of the clean face": [0.19, 5.1, 260, 3000, 21000, 110000, 440000], "at_50_°C_where_the_cycles_give_no_growth": {"left_on_each_nm2": {"Al(CH3)*": 8.5, "TiI*": 4.2, "Al*": 1.9, "TiI2*": 0.58}, "most_limiting_step": "TiI* → Ti* + I*, in the dose and purge of AlH(CH3)2. Its barrier on the bare face is 0.98 eV. Made ten times faster both ways, it raises the growth a few cycles later from 0.14 to 1.1, the most of 18 tried that pile up no residue. Over the last 20 of 200 more cycles the mean growth is 1.1 with that haste, and 0.14 without. It makes a bare adatom, which real growth may not need."}}, "optB88-vdW": {"outcomes": {"50 °C": "growth, with solid Al4C3 favoured; the co-reactant by itself, from the clean face, goes on depositing its own metal", "75 to 150 °C": "the cycles deposit an excess of the co-reactant's metal, off the film's composition; the co-reactant by itself, from the clean face, goes on depositing its own metal", "175 °C": "the cycles deposit an excess of the co-reactant's metal, off the film's composition; a dose converts or removes nearly all of the main solid within reach, so the amounts may depend on that assumed depth; the co-reactant by itself, from the clean face, goes on depositing its own metal", "200 °C": "the cycles deposit an excess of the co-reactant's metal, off the film's composition, with solid Al4C3 favoured; a dose converts or removes nearly all of the main solid within reach, so the amounts may depend on that assumed depth; the co-reactant by itself, from the clean face, goes on depositing its own metal", "225 to 375 °C": "the cycles deposit an excess of the co-reactant's metal, off the film's composition, with solid C favoured; a dose converts or removes nearly all of the main solid within reach, so the amounts may depend on that assumed depth; the co-reactant by itself, from the clean face, goes on depositing its own metal", "400 °C": "the cycles deposit an excess of the co-reactant's metal, with solid C favoured; the co-reactant by itself, from the clean face, goes on depositing its own metal", "425 to 650 °C": "the cycles deposit an excess of the co-reactant's metal, with solid C favoured; a dose converts or removes nearly all of the main solid within reach, so the amounts may depend on that assumed depth; the co-reactant by itself, from the clean face, goes on depositing its own metal"}, "°C": [100, 150, 200, 250, 300, 350, 400], "Ti in a cycle": [2.6, 4.5, 9.2, 10, 10, 6.5, 0], "Al in a cycle": [160, 2300, 20000, 100000, 290000, 510000, 630000], "Ti from the precursor alone": [0, 0, -0.0059, "etches all within reach", "etches all within reach", "etches all within reach", "etches all within reach"], "atoms from AlH(CH3)2 alone, in one dose after a long exposure of the clean face": [120, 2200, 20000, 100000, 290000, 510000, 630000]}, "RPBE": {"outcomes": {"50 °C": "the cycles deposit an excess of the co-reactant's metal, off the film's composition, with solid Al4C3 favoured; the co-reactant by itself, from the clean face, goes on depositing its own metal", "75 to 100 °C": "the cycles deposit an excess of the co-reactant's metal, off the film's composition; the co-reactant by itself, from the clean face, goes on depositing its own metal", "125 to 225 °C": "the cycles deposit an excess of the co-reactant's metal, off the film's composition; a dose converts or removes nearly all of the main solid within reach, so the amounts may depend on that assumed depth; the co-reactant by itself, from the clean face, goes on depositing its own metal", "250 to 550 °C": "the cycles deposit an excess of the co-reactant's metal; a dose converts or removes nearly all of the main solid within reach, so the amounts may depend on that assumed depth; the co-reactant by itself, from the clean face, goes on depositing its own metal", "575 to 600 °C": "the cycles deposit an excess of the co-reactant's metal; the co-reactant by itself, from the clean face, goes on depositing its own metal", "625 °C": "the cycles deposit an excess of the co-reactant's metal; a dose converts or removes nearly all of the main solid within reach, so the amounts may depend on that assumed depth; the co-reactant by itself, from the clean face, goes on depositing its own metal", "650 °C": "the cycles deposit an excess of the co-reactant's metal; the co-reactant by itself, from the clean face, goes on depositing its own metal"}, "°C": [100, 150, 200, 250, 300, 350, 400], "Ti in a cycle": [3.3, 5.4, 5.4, 0, 0, 0, 0], "Al in a cycle": [530, 3100, 11000, 21000, 24000, 24000, 25000], "Ti from the precursor alone": [0.011, "etches all within reach", "etches all within reach", "etches all within reach", "etches all within reach", "etches all within reach", "etches all within reach"], "atoms from AlH(CH3)2 alone, in one dose after a long exposure of the clean face": [530, 3100, 11000, 21000, 24000, 24000, 25000]}, "rev-vdW-DF2, if every adsorbate crowds every other": {"50 °C": "growth; the co-reactant by itself, from the clean face, goes on depositing its own metal", "75 to 200 °C": "the cycles deposit an excess of the co-reactant's metal, off the film's composition; the co-reactant by itself, from the clean face, goes on depositing its own metal", "225 °C": "the cycles deposit an excess of the co-reactant's metal, off the film's composition; a dose converts or removes nearly all of the main solid within reach, so the amounts may depend on that assumed depth; the co-reactant by itself, from the clean face, goes on depositing its own metal", "250 to 400 °C": "the cycles deposit an excess of the co-reactant's metal, off the film's composition, with solid TiC favoured; a dose converts or removes nearly all of the main solid within reach, so the amounts may depend on that assumed depth; the co-reactant by itself, from the clean face, goes on depositing its own metal", "425 to 600 °C": "the cycles deposit an excess of the co-reactant's metal, with solid C favoured; a dose converts or removes nearly all of the main solid within reach, so the amounts may depend on that assumed depth; the co-reactant by itself, from the clean face, goes on depositing its own metal", "625 °C": "the cycles deposit an excess of the co-reactant's metal, with solid C favoured; the co-reactant by itself, from the clean face, goes on depositing its own metal", "650 °C": "the cycles deposit an excess of the co-reactant's metal, with solid C favoured; a dose converts or removes nearly all of the main solid within reach, so the amounts may depend on that assumed depth; the co-reactant by itself, from the clean face, goes on depositing its own metal"}, "rev-vdW-DF2, if a metal atom can join or leave the film with one halogen, as at a kink": {"50 °C": "the cycles deposit an excess of the co-reactant's metal, off the film's composition", "75 to 150 °C": "the cycles deposit an excess of the co-reactant's metal, off the film's composition; a dose converts or removes nearly all of the main solid within reach, so the amounts may depend on that assumed depth; the co-reactant by itself, from the clean face, goes on depositing its own metal", "175 to 400 °C": "the cycles deposit an excess of the co-reactant's metal, off the film's composition, with solid C favoured; a dose converts or removes nearly all of the main solid within reach, so the amounts may depend on that assumed depth; the co-reactant by itself, from the clean face, goes on depositing its own metal", "425 to 525 °C": "the cycles deposit an excess of the co-reactant's metal, with solid C favoured; a dose converts or removes nearly all of the main solid within reach, so the amounts may depend on that assumed depth; the co-reactant by itself, from the clean face, goes on depositing its own metal", "550 °C": "the cycles deposit an excess of the co-reactant's metal, with solid C favoured; the co-reactant by itself, from the clean face, goes on depositing its own metal", "575 to 600 °C": "the cycles deposit an excess of the co-reactant's metal, with solid C favoured; a dose converts or removes nearly all of the main solid within reach, so the amounts may depend on that assumed depth; the co-reactant by itself, from the clean face, goes on depositing its own metal", "625 to 650 °C": "the cycles deposit an excess of the co-reactant's metal, with solid C favoured; the co-reactant by itself, from the clean face, goes on depositing its own metal"}}, "one_simulated_cycle": {"about": "Cycle 100 of rev-vdW-DF2's simulation at 50 °C, on each nm². Only the largest amounts are given.", "doses": [{"dose": "TiI4", "gases_given_off_less_taken_up": {"Al(CH3)2I(g)": 2.2, "TiI4(g)": -1.3, "Al(CH3)3(g)": 0.079, "Al(CH3)I2(g)": 0.026}, "left_after_its_purge": {"TiI2*": 2.9, "Al(CH3)I*": 2.6, "Al(CH3)*": 1.0, "TiI*": 0.3, "AlI2*": 0.072}, "change_in_solids": {"TiAl2(s)": 1.0, "Al3Ti(s)": 0.073}}, {"dose": "AlH(CH3)2", "gases_given_off_less_taken_up": {"H2(g)": 6.6, "Al(CH3)3(g)": 5.4, "[AlH(CH3)2]2(g)": -5.1, "AlH(CH3)2(g)": -2.8, "Al(CH3)2I(g)": 2.8, "[AlH(CH3)2]3(g)": -0.071}, "left_after_its_purge": {"Al(CH3)*": 8.3, "TiI2*": 3.0}, "change_in_solids": {"Al3Ti(s)": 0.16}}]}, "simulated_window_up_to_400_°C": {"rev-vdW-DF2": "none", "r²SCAN+rVV10": "none", "optB88-vdW": "none", "RPBE": "none", "agreement": "No functional has one.", "rev-vdW-DF2, if every adsorbate crowds every other": "none", "rev-vdW-DF2, if a metal atom can join or leave the film with one halogen, as at a kink": "none", "self-limited growth, without the window's other conditions": {"rev-vdW-DF2": "none", "r²SCAN+rVV10": "75 to 100 °C", "optB88-vdW": "none", "RPBE": "none"}}}